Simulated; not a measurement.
{"formula": "MgNbVO6", "space_group": "P4_2nm", "property": "dielectric response", "method": {"name": "r²SCAN perturbation theory, at 0 K", "program": "dft", "known_error": "In our tests against measurements, in r²SCAN, electronic permittivities over 5, in transition metals' compounds, were typically 16% too high (12 crystals)."}, "notes": ["In our tests on crystals that have gaps under 1.5 eV and no Pb or Bi, the electronic permittivity was up to 40% off.", "The indices and the reflectance, at normal incidence, hold well below the gap and above the vibrations, and the polarisability is by Clausius and Mossotti's relation. A single permittivity is a mean over directions, and the single index and the reflectance follow from the mean electronic permittivity. The principal indices are listed lowest first, and the birefringence is their spread.", "Tensors have x along a and y in the plane of a and b, and a Born tensor is that of the atom at its site's listed position, with a row for each direction of the field. An element's sites are numbered in the structure's order.", "The listed frequencies are harmonic, at Γ and transverse, with each degenerate set given once, and a negative one is imaginary. Stability away from Γ wasn't calculated.", "The remaining notes are on the crystal's structure and ground state.", "The gap in r²SCAN is typically 20 to 30% too narrow, by our tests."], "caution": "Some of these results are doubtful; see the notes after them.", "values": {"static_permittivity": null, "electronic_permittivity": 7.17, "ionic_permittivity": null, "refractive_index": 2.68, "principal_refractive_indices": [2.675, 2.675, 2.686], "birefringence": 0.011, "reflectance_below_the_gap": 0.208, "electronic_polarisability_Å3_per_formula_unit": 15.4, "static_permittivity_tensor": null, "electronic_permittivity_tensor": [[7.15, 0, 0], [0, 7.15, 0], [0, 0, 7.21]], "born_charges_e": [{"site": "Mg", "mean": 2.4, "tensor": [[2.33, -0.35, 0], [-0.35, 2.33, 0], [0, 0, 2.56]]}, {"site": "Nb", "mean": 8.16, "tensor": [[7.95, -1.2, 0], [-1.2, 7.95, 0], [0, 0, 8.6]]}, {"site": "V", "mean": 8.19, "tensor": [[8.1, -0.84, 0], [-0.84, 8.1, 0], [0, 0, 8.37]]}, {"site": "O1", "mean": -2.78, "tensor": [[-1.85, -0.49, 0.34], [-0.49, -1.85, 0.34], [0.36, 0.36, -4.65]]}, {"site": "O2", "mean": -3.39, "tensor": [[-3.7, -2.17, -1.35], [-2.17, -3.7, -1.35], [-0.96, -0.96, -2.78]]}, {"site": "O3", "mean": -3.21, "tensor": [[-3.64, -2.23, 1.4], [-2.23, -3.64, 1.4], [1.06, 1.06, -2.33]]}], "infrared_active_frequencies_cm-1": [-235, -143, 160, 182, 201, 251, 291, 319, 324, 363, 401, 404, 417, 445, 462, 470, 499, 556, 587, 594, 704, 829], "permittivity_that_each_adds": null, "other_optical_frequencies_cm-1": [133, 146, 193, 222, 298, 323, 375, 428, 436, 452, 460, 583, 671, 770, 857], "highest_polar_longitudinal_frequency_cm-1": 848}, "structure": {"cell": {"a": 4.641, "c": 8.901}, "sites": [["Mg", "2a", 0, 0, 0], ["Nb", "2a", 0, 0, 0.3316], ["V", "2a", 0, 0, 0.6673], ["O", "4c", 0.1865, 0.1865, 0.5166], ["O", "4c", 0.198, 0.198, 0.824], ["O", "4c", 0.2104, 0.2104, 0.1809]], "relaxed_in": "r²SCAN", "starting_structure": "a calculated one from the Alexandria database"}, "ground_state": {"method": "r²SCAN", "program": "dft", "energy_above_hull_meV_per_atom": 101, "magnetic_order": "none"}, "notes_on_the_results": {"notes": ["The least direct gap is only 1.33 eV in r²SCAN, whose gaps are usually too narrow, so the electronic permittivity and the figures that grow with it may be too large. In our tests r²SCAN's ε∞ was 7% above measurement in GaAs, but 29% in Cu₂O, whose band edge has d states.", "The static permittivity is too unsure to count as a result. A vibration at Γ is imaginary, at 235i cm⁻¹, so in r²SCAN the crystal would distort, unless zero-point motion or heat holds it. The ions' response holds only at a minimum. Moving the atoms along the vibration at 235i cm⁻¹ would lower the space group to Cm or Pc, or further, depending on how its components are combined. From the electrons and the real vibrations alone, the static permittivity would be 12.2 in the plane of a and b and 109 along c, with a mean of 44.4. That leaves out a polar vibration that came out imaginary or at zero, so a real crystal's value may be far higher for a field along that vibration's dipole.", "The lowest optical vibration's kinetic energy is 43% V, 33% Nb and 22% O, and the highest one's 95% O.", "By site, the lowest vibration's kinetic energy is 43% V, 33% Nb and 12% O2."]}, "run_times": {"this_property": ["r²SCAN DFPT Γ-point phonons, permittivity and Born charges with their ground state (18 atoms, 128 k-points, further k-points of its own for the field's response): 72 s on 16 vCPUs (Intel Xeon)."]}}